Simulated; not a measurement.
{"formula": "BaGa2Br6", "space_group": "R3", "property": "band gap", "method": {"name": "HSE06, without phonons or spin–orbit coupling, but for the values that name the coupling", "program": "dft"}, "notes": ["Coordinates of k are in the reciprocal axes of the conventional cell."], "caution": "The crystal's structure or ground state is in some doubt; see the notes after the results.", "structure": {"cell": {"a": 7.038, "c": 22.167}, "sites": [["Ba", "3a", 0, 0, 0], ["Ga", "3a", 0, 0, 0.2774], ["Ga", "3a", 0, 0, 0.3858], ["Br", "9b", 0.0087, 0.3618, 0.093], ["Br", "9b", 0.0159, 0.6613, 0.9033]], "relaxed_in": "r²SCAN+rVV10", "starting_structure": "a calculated one from the Open Quantum Materials Database"}, "values": {"band_gap_eV": 4.21, "gap_type": "direct", "valence_top_at": "zone-boundary point k = (0, 0, 1.5)", "conduction_bottom_at": "zone-boundary point k = (0, 0, 1.5)", "least_direct_gap_eV": 4.21, "band_gap_with_spin_orbit_eV": 4.18}, "ground_state": {"method": "r²SCAN+rVV10", "program": "dft", "energy_above_hull_meV_per_atom": 36, "band_gap_eV": 3.6, "magnetic_order": "none"}, "notes_on_the_results": {"notes": ["The valence bands are as high at a point near k = (0.11, 0.11, 1.5), to within 0.01 eV.", "The gap with spin–orbit coupling is HSE06's, less the 0.03 eV that the coupling takes from the gap in r²SCAN on this structure.", "The remaining notes are on the crystal's structure and ground state.", "The crystal's relaxation moved far from the starting structure."], "on_the_method": {"known_error": "In our tests on ten ionic halides to which it gave 4 to 6 eV, HSE06 was 1.1 to 2.6 eV narrower than the measured band gap."}}, "run_times": {"this_property": ["HSE06 single point with band energies (9 atoms, 25 k-points, bands at 5 k-points): 16 s on 16 vCPUs (AMD EPYC).", "r²SCAN single point, 2 runs (9 atoms): 8 s (36 k-points) and 22 s (162 k-points) on 4 vCPUs (Intel Xeon).", "r²SCAN single point with band energies, 2 runs (9 atoms, 36 k-points): 18 s (bands at 19 k-points) and 32 s (bands at 51 k-points) on 4 vCPUs (Intel Xeon).", "r²SCAN+SOC single point with band energies (9 atoms, 36 k-points, with a search for the band edges over many further k-points): 37 s on 16 vCPUs (AMD EPYC).", "Together these used 19 vCPU-minutes.", "Of these, the runs added for a study of the band edges with spin–orbit coupling (methods run: r²SCAN, r²SCAN+SOC) used 15 vCPU-minutes.", "A calculation may also rest on runs that weren't added for it."]}}